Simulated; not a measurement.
{"formula": "TiFe2Al5", "space_group": "I4/mmm", "property": "plasma frequency and Fermi velocity", "method": {"name": "r²SCAN", "program": "The DFT code and BoltzTraP2 26.3.1", "known_error": "In our tests on 28 metals, its plasma frequencies missed the measured ones by 13% in the median and were mostly too high, most of all in the magnets Fe and FeSn, at 1.7 and 2.6 times the measured."}, "notes": ["BoltzTraP2 interpolated the bands from 456 irreducible k-points. The sums over the Fermi surface are at 300 K, without spin–orbit coupling. The plasma frequency is Drude's, unscreened. All electrons are taken to have one mean free path λ, which isn't calculated. Correlations that make electrons heavier are left out.", "These are the figures of the magnetic order that is given, and can change much with that order.", "The remaining notes are on the crystal's structure and ground state.", "r²SCAN puts the magnetic metals Cr, Fe and Co too low in energy beside many of their compounds, so one that has been made can seem unstable, most of all where that element is among its competing phases.", "r²SCAN can give a metal moments that are too large, or that the real one lacks, and can choose the wrong order."], "values": {"plasma_frequency_eV": 3.25, "rms_fermi_velocity_1e5_m_per_s": 3.46, "resistivity_times_mean_free_path_1e-16_ohm_m2": 20.0, "lowest_plasma_frequency_eV": 2.28, "highest_plasma_frequency_eV": 3.64, "resistivity_times_mean_free_path_along_best_axis_1e-16_ohm_m2": 16.6, "resistivity_times_mean_free_path_along_worst_axis_1e-16_ohm_m2": 34.1, "spin_polarisation_of_current_percent": 48}, "structure": {"cell": {"a": 3.843, "c": 15.294}, "sites": [["Ti", "2a", 0, 0, 0], ["Fe", "4e", 0, 0, 0.2471], ["Al", "2b", 0, 0, 0.5], ["Al", "8g", 0, 0.5, 0.1352]], "relaxed_in": "r²SCAN", "starting_structure": "a calculated one from the Alexandria database"}, "ground_state": {"method": "r²SCAN", "program": "dft", "energy_above_hull_meV_per_atom": 22, "magnetic_order": "ferromagnetic"}, "notes_on_the_results": {"notes": ["The plasma frequency is 3.64 eV in the ab plane and 2.28 along c, with a root mean square of 3.25.", "The resistivity times λ is 16.6 × 10⁻¹⁶ Ω m² in the ab plane and 34.1 along c, with a harmonic mean of 20.0.", "The mean plasma frequency is 2.80 eV for the majority spin and 1.65 eV for the minority spin, which add in squares. In these sums the two spins have 0.11 and 0.37 states per eV and atom, with root-mean-square velocities of 6.27 and 2.00 × 10⁵ m/s. With one relaxation time, the current's spin polarisation is 48%, in favour of the majority spin."]}, "run_times": {"this_property": ["r²SCAN single point with band energies, 5 runs (8 atoms, 1,152 k-points, spin-polarised): from 13 s (bands at 72 k-points) to 20 s (bands at 320 k-points) on 16 vCPUs (AMD EPYC), summing to 82 s.", "BoltzTraP2, band interpolation and Boltzmann transport, 3 runs (8 atoms, 10 bands): from 5 s (72 irreducible k-points) to 7 s (456 irreducible k-points) on 4 vCPUs (AMD EPYC), summing to 19 s.", "Together these used 23 vCPU-minutes."]}}